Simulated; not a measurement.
{"formula": "Sr2CuAg4Al5", "space_group": "Amm2", "property": "relaxed structure and formation energy", "method": {"name": "r²SCAN", "program": "dft", "known_error": "On alloys and other crystals with few anions or none in our tests, it missed measured formation enthalpies by 0.05 eV per atom and volumes by 1.5% on average. Its competing phases and elements may have used any of our builds. Put on one zero, their energies agreed within 0.13 meV per atom in nine of ten, but about one magnetic run in fifty ended in another state."}, "notes": ["A learned potential took the relaxation's first steps, and DFT finished it. No distortion of lower symmetry was looked for, except any that an order of spins or orbitals brings, so the crystal may be unstable against one.", "The hull is built from a list of measured and predicted phases of these elements, in the same method. Most of those were relaxed by a learned potential and then loosely by DFT, which in a few left the potential's cell as it was.", "In our tests the cohesive energies of 22 transition metals missed by 0.4 eV per atom on average, and a compound carries its elements' errors in proportion.", "The states at the Fermi level are averaged over about 0.1 eV.", "A label such as Sr1 counts that element's sites, in the structure's order.", "The formation energy is relative to fcc Sr (ferromagnetic in r²SCAN, unlike the real metal; the moments lower that metal by about 8 meV per Sr atom), fcc Cu, fcc Ag and fcc Al.", "Our list of phases has no other structure of this formula, so none was compared."], "values": {"formation_energy_eV_per_atom": -0.29, "energy_above_hull_meV_per_atom": 17, "cohesive_energy_eV_per_atom": 3.37, "band_gap_eV": 0.0, "states_at_fermi_level_per_eV_per_atom": 0.3, "unenhanced_sommerfeld_coefficient_mJ_per_K2_per_mol_of_atoms": 0.71, "density_g_per_cm3": 5.43, "volume_Å3_per_atom": 20.52, "magnetic_order": "none", "dimensions_of_bonding": 3, "is_polar": true, "nearest_neighbours_Å": {"Cu–Al": 2.57, "Ag–Al": 2.6, "Sr–Cu": 3.27, "Sr–Ag": 3.34}, "neighbours": {"Sr1": "1 Cu at 3.27 Å, 8 Ag (4 at 3.38, 2 at 3.42 and 2 at 3.95 Å), 10 Al (2 at 3.44, 4 at 3.67 and 4 at 3.81 Å) and 2 Sr at 4.16 Å", "Sr2": "8 Ag (4 at 3.34, 2 at 3.35 and 2 at 4.09 Å), 9 Al (1 at 3.40, 4 at 3.70 and 4 at 3.76 Å), 2 Cu at 3.52 Å and 2 Sr at 4.16 Å", "Cu": "6 Al (4 at 2.57 and 2 at 2.95 Å), 2 Ag at 2.75 Å and 3 Sr (1 at 3.27 and 2 at 3.52 Å)", "Ag1": "4 Al (2 at 2.63 and 2 at 2.74 Å), 1 Cu at 2.75 Å, 2 Ag at 3.06 Å and 4 Sr (2 at 3.34, 1 at 3.42 and 1 at 3.95 Å) [1 more Ag at 3.86 Å]", "Ag2": "5 Al (1 at 2.60, 2 at 2.61 and 2 at 2.79 Å), 2 Ag at 3.06 Å and 4 Sr (1 at 3.35, 2 at 3.38 and 1 at 4.09 Å) [1 more Ag at 3.95 Å]", "Al1": "2 Ag at 2.60 Å, 4 Al at 2.66 Å, 2 Cu at 2.95 Å and 3 Sr (1 at 3.40 and 2 at 3.44 Å)", "Al2": "1 Cu at 2.57 Å, 4 Ag at 2.61 to 2.79 Å, 3 Al (2 at 2.66 and 1 at 2.76 Å) and 4 Sr at 3.67 to 3.81 Å"}, "lowest_mixture_of_other_formulas": [{"formula": "SrAg2Al3", "space_group": "P6/mmm", "share_of_atoms": 0.619, "formation_energy_eV_per_atom": -0.302, "structure_is_from": "Alexandria"}, {"formula": "SrCu7Al6", "space_group": "Cmcm", "share_of_atoms": 0.167, "formation_energy_eV_per_atom": -0.351, "structure_is_by_analogy": true}, {"formula": "Sr2Ag6Al3", "space_group": "R-3c", "share_of_atoms": 0.131, "formation_energy_eV_per_atom": -0.286, "structure_is_by_analogy": true}, {"formula": "SrAg2", "space_group": "Imma", "share_of_atoms": 0.083, "formation_energy_eV_per_atom": -0.287, "structure_is_from": "the Materials Project"}], "energy_above_that_mixture_meV_per_atom": 17}, "structure": {"cell": {"a": 5.427, "b": 10.468, "c": 8.668}, "sites": [["Sr", "2a", 0, 0, 0], ["Sr", "2b", 0.5, 0, 0.3636], ["Cu", "2a", 0, 0, 0.6231], ["Ag", "4d", 0, 0.1845, 0.3974], ["Ag", "4e", 0.5, 0.1887, 0.9506], ["Al", "2b", 0.5, 0, 0.7564], ["Al", "8f", 0.2455, 0.2058, 0.6718]], "relaxed_in": "r²SCAN", "before_relaxation": {"source": "a calculated one, made by putting other elements into a structure from the Materials Project or the Crystallography Open Database and relaxing it with the learned potential PET-OMat", "space_group": "Amm2", "cell": {"a": 5.429, "b": 10.567, "c": 8.764}, "sites": [["Sr", "2a", 0, 0, 0], ["Sr", "2b", 0.5, 0, 0.3581], ["Cu", "2a", 0, 0, 0.6205], ["Ag", "4d", 0, 0.1837, 0.3951], ["Ag", "4e", 0.5, 0.187, 0.9462], ["Al", "2b", 0.5, 0, 0.748], ["Al", "8f", 0.2466, 0.208, 0.6687]]}}, "notes_on_the_results": {"notes": ["No lower state came from starting with parallel spins."]}, "run_times": {"relaxation_and_ground_state": ["The learned potential PET-MAD, first guess at the structure, which DFT may not use (12 atoms): 10 s on 4 vCPUs (AMD EPYC).", "r²SCAN single point, 4 runs (12 atoms): from 17 s (128 k-points, light settings) to 29 s (48 k-points, spin-polarised) on 4 vCPUs (AMD EPYC), summing to 96 s.", "r²SCAN single point (12 atoms, 360 k-points): 14 s on 16 vCPUs (AMD EPYC).", "r²SCAN relaxation (12 atoms, 180 k-points, 6 steps): 17 s on 16 vCPUs (AMD EPYC).", "r²SCAN single point with band energies (12 atoms, 192 k-points, bands at 171 k-points): 22 s on 16 vCPUs (AMD EPYC).", "Together these used 21 vCPU-minutes."]}}